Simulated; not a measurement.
{"formula": "Sr3Cr2O6", "space_group": "I4/mmm", "property": "band gap", "method": {"name": "HSE06, without phonons or spin–orbit coupling", "program": "dft", "known_error": "In our tests on 44 magnetic insulators of 3d metals, HSE06 missed the measured gap, mostly an edge of absorption, by 0.7 eV on average, and was usually too wide."}, "notes": ["Whether the gap is direct is judged in the zone of the magnetic cell, which is twice as large as the crystal's primitive cell and folds its bands.", "HSE06 can hold up moments and open a false gap in a compound that is really a metal, as many with one d electron or a mixed valence are.", "The remaining notes are on the crystal's structure and ground state.", "r²SCAN+U can choose the wrong magnetic order, or give one to a crystal that really has none."], "caution": "The crystal's structure or ground state is in some doubt; see the notes after the results.", "structure": {"cell": {"a": 3.894, "c": 19.852}, "sites": [["Sr", "2a", 0, 0, 0], ["Sr", "4e", 0, 0, 0.1806], ["Cr", "4e", 0, 0, 0.3985], ["O", "4e", 0, 0, 0.3044], ["O", "8g", 0, 0.5, 0.0855]], "relaxed_in": "r²SCAN+U (U = 1 eV on Cr)", "starting_structure": "a calculated one from the Open Quantum Materials Database"}, "values": {"band_gap_eV": 1.29, "gap_type": "direct", "least_direct_gap_eV": 1.29, "sizes_of_the_largest_moments_within_atomic_spheres_μB": {"Cr": 2.33}}, "ground_state": {"method": "r²SCAN+U", "program": "dft", "energy_above_hull_meV_per_atom": 40, "band_gap_eV": 0.0, "magnetic_order": "antiferromagnetic", "kind_of_order_is_decided_in_this_method": false}, "notes_on_the_results": {"notes": ["The structure was relaxed as a metal's, since r²SCAN+U leaves it no gap.", "The remaining notes are on the crystal's structure and ground state.", "Another structure of this formula, one from our own calculations in space group R-3c, lies 37 meV per atom below the crystal.", "The magnetic order is undecided, since the lowest states are too close to rank with confidence.", "The crystal comes out as a metal with its U, which suits insulators: a U favours moments, and an order of charges or orbitals that would open a gap can be missed."]}, "run_times": {"this_property": ["HSE06 single point with band energies, 2 runs (22 atoms, 50 k-points, spin-polarised): 67 s (bands at 3 k-points) and 80 s (bands at 4 k-points) on 16 vCPUs (AMD EPYC)."]}}